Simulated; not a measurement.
{"formula": "Sr2Ag2In", "space_group": "P4/mbm", "property": "plasma frequency and Fermi velocity", "method": {"name": "r²SCAN", "program": "The DFT code and BoltzTraP2 26.3.1", "known_error": "In our tests on 28 metals, its plasma frequencies missed the measured ones by 13% in the median and were mostly too high, most of all in the magnets Fe and FeSn, at 1.7 and 2.6 times the measured."}, "notes": ["BoltzTraP2 interpolated the bands from 1215 irreducible k-points. The sums over the Fermi surface are at 300 K, without spin–orbit coupling. The plasma frequency is Drude's, unscreened. All electrons are taken to have one mean free path λ, which isn't calculated. Correlations that make electrons heavier are left out."], "caution": "The crystal's structure or ground state is in some doubt; see the notes after the results.", "structure": {"cell": {"a": 8.163, "c": 4.327}, "sites": [["Sr", "4g", 0.1819, 0.6819, 0], ["Ag", "4h", 0.3798, 0.8798, 0.5], ["In", "2b", 0, 0, 0.5]], "relaxed_in": "r²SCAN", "starting_structure": "a calculated one from the Alexandria database"}, "values": {"plasma_frequency_eV": 4.21, "rms_fermi_velocity_1e5_m_per_s": 5.71, "resistivity_times_mean_free_path_1e-16_ohm_m2": 17.6, "lowest_plasma_frequency_eV": 4.12, "highest_plasma_frequency_eV": 4.38, "resistivity_times_mean_free_path_along_best_axis_1e-16_ohm_m2": 15.9, "resistivity_times_mean_free_path_along_worst_axis_1e-16_ohm_m2": 18.5}, "ground_state": {"method": "r²SCAN", "program": "dft", "energy_above_hull_meV_per_atom": 53, "magnetic_order": "none"}, "notes_on_the_results": {"notes": ["The plasma frequency is 4.12 eV in the ab plane and 4.38 along c, with a root mean square of 4.21. On their own k-mesh, these sums have 0.60 states per eV and atom at the Fermi level.", "The resistivity times λ is 18.5 × 10⁻¹⁶ Ω m² in the ab plane and 15.9 along c, with a harmonic mean of 17.6.", "The remaining notes are on the crystal's structure and ground state.", "Another structure of this formula, one built by analogy with a form of Li₂Sr₂In, in space group C2/c, lies 52 meV per atom below the crystal."]}, "run_times": {"this_property": ["r²SCAN single point with band energies (10 atoms, 160 k-points, bands at 40 k-points): 23 s on 4 vCPUs (Intel Xeon).", "r²SCAN single point with band energies, 8 runs (10 atoms, 160 k-points): from 15 s (bands at 90 k-points) to 51 s (bands at 495 k-points) on 16 vCPUs (Intel Xeon), summing to 3.7 min.", "BoltzTraP2, band interpolation and Boltzmann transport, 5 runs (10 atoms): from 5 s (7 bands, 40 irreducible k-points) to 16 s (8 bands, 1,215 irreducible k-points) on 4 vCPUs (AMD EPYC), summing to 52 s.", "Together these used 65 vCPU-minutes."]}}